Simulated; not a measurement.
{"formula": "TlAgHfSe2S", "space_group": "P2_1/m", "property": "relaxed structure and formation energy", "method": {"name": "r²SCAN+rVV10", "program": "our DFT code"}, "notes": ["A learned potential took the relaxation's first steps, and DFT finished it. No distortion of lower symmetry was looked for, except any that an order of spins or orbitals brings, so the crystal may be unstable against one.", "The values with spin–orbit coupling rest on a further run, with no atom moved. All the others leave it out. In our tests on six compounds, our DFT code and VASP differed by 0.01 eV per atom on average in the coupling's effect on the formation energy.", "The hull is built from a list of measured and predicted phases of these elements, in the same method. Most of those were relaxed by a learned potential and then loosely by DFT, which in a few left the potential's cell as it was.", "In our tests the cohesive energies of 22 transition metals missed by 0.4 eV per atom on average, and a compound carries its elements' errors in proportion.", "Without spin–orbit coupling, which lowers free atoms of Tl, Pb, Bi and Po, the cohesive energy is too high.", "A label such as Se1 counts that element's sites, in the structure's order.", "Our list of phases has no other structure of this formula, so none was compared.", "r²SCAN+rVV10 puts Cu's and Ag's filled d levels too high, so such a compound's gap is typically 0.6 to 1.1 eV too narrow, and can close."], "structure": {"cell": {"a": 8.098, "b": 3.847, "c": 9.807, "beta": 109.28}, "sites": [["Tl", "2e", 0.2408, 0.25, 0.21], ["Ag", "2e", 0.4361, 0.25, 0.8914], ["Hf", "2e", 0.8185, 0.25, 0.3497], ["Se", "2e", 0.3999, 0.25, 0.6196], ["Se", "2e", 0.7804, 0.25, 0.071], ["S", "2e", 0.9597, 0.25, 0.6275]], "relaxed_in": "r²SCAN+rVV10", "before_relaxation": {"source": "a calculated one from the Open Quantum Materials Database", "space_group": "P2_1/m", "cell": {"a": 8.2, "b": 3.875, "c": 10.077, "beta": 110.4}, "sites": [["Tl", "2e", 0.2347, 0.25, 0.2024], ["Ag", "2e", 0.4358, 0.25, 0.8893], ["Hf", "2e", 0.8188, 0.25, 0.3499], ["Se", "2e", 0.4011, 0.25, 0.6234], ["Se", "2e", 0.7805, 0.25, 0.0755], ["S", "2e", 0.9607, 0.25, 0.6237]]}}, "values": {"formation_energy_eV_per_atom": -1.005, "energy_above_hull_meV_per_atom": 0, "cohesive_energy_eV_per_atom": 4.45, "band_gap_eV": 0.89, "gap_is_direct": false, "least_direct_gap_eV": 0.98, "density_g_per_cm3": 7.84, "volume_Å3_per_atom": 24.03, "magnetic_order": "none", "formation_energy_with_spin_orbit_eV_per_atom": -0.977, "band_gap_with_spin_orbit_eV": 0.88, "least_direct_gap_with_spin_orbit_eV": 0.98, "dimensions_of_bonding": 3, "is_polar": false, "nearest_neighbours_Å": {"Ag–Se": 2.58, "Hf–S": 2.58, "Hf–Se": 2.65, "Tl–S": 3.25}, "neighbours": {"Tl": "2 S at 3.25 Å, 5 Se (2 at 3.32, 2 at 3.43 and 1 at 3.52 Å) and 2 Ag at 3.64 Å [1 more Se at 3.79 Å]", "Ag": "4 Se (1 at 2.58, 2 at 2.71 and 1 at 2.76 Å), 2 Ag at 2.80 Å, 2 Hf at 3.21 Å and 2 Tl at 3.64 Å [AgSe₄ tetrahedron, angles 90 to 118°]", "Hf": "3 S (1 at 2.58 and 2 at 2.59 Å), 3 Se (1 at 2.65 and 2 at 2.70 Å) and 2 Ag at 3.21 Å [HfS₃Se₃ octahedron, angles 82 to 105°]", "Se1": "1 Ag at 2.58 Å, 2 Hf at 2.70 Å and 2 Tl at 3.43 Å", "Se2": "1 Hf at 2.65 Å, 3 Ag (2 at 2.71 and 1 at 2.76 Å) and 3 Tl (2 at 3.32 and 1 at 3.52 Å)", "S": "3 Hf (1 at 2.58 and 2 at 2.59 Å) and 2 Tl at 3.25 Å"}, "shortest_distances_of_other_pairs_Å": {"Tl–Tl": 3.85, "Hf–Hf": 3.85}, "lowest_mixture_of_other_formulas": [{"formula": "TlAgHfSe3", "space_group": "Pnma", "share_of_atoms": 0.5, "formation_energy_eV_per_atom": -0.941, "structure_is_from": "OQMD"}, {"formula": "HfS2", "space_group": "P-3m1", "share_of_atoms": 0.25, "formation_energy_eV_per_atom": -1.806, "structure_is_from": "the Materials Project"}, {"formula": "TlAgSe", "space_group": "Pnma", "share_of_atoms": 0.25, "formation_energy_eV_per_atom": -0.304, "structure_is_from": "the Materials Project"}], "energy_above_that_mixture_meV_per_atom": -7}, "notes_on_the_results": {"notes": ["Through its 5 Se and 2 S, Tl shares faces with 2 Tl and 1 Hf, edges with 2 Tl, 3 Ag and 1 Hf, and corners with 5 Ag and 8 Hf. Through its 4 Se, Ag shares edges with 3 Tl, 2 Ag and 2 Hf, and corners with 5 Tl, 2 Ag (Ag–Se–Ag 90°) and 1 Hf. Through its 3 Se and 3 S, Hf shares a face with 1 Tl, edges with 1 Tl, 2 Ag and 4 Hf, and corners with 8 Tl and 1 Ag.", "The formation energy is relative to hcp Tl, fcc Ag, hcp Hf, trigonal Se and orthorhombic S₈.", "No moments survive from a start with parallel spins.", "The band gap is indirect, from Γ to the zone-boundary point k = (0, 0, 0.5). The least direct gap lies at a point near k = (0.03, 0, −0.26). Here k is in the reciprocal axes of the conventional cell."], "on_the_method": {"known_error": "On compounds with a large volume per atom in our tests, it missed measured formation enthalpies by 0.06 eV per atom and volumes by 1.7% on average. Its competing phases and elements may have used any of our builds. Put on one zero, their energies agreed within 0.13 meV per atom in nine of ten, but about one magnetic run in fifty ended in another state."}}, "run_times": {"relaxation_and_ground_state": ["The learned potential PET-MAD, first guess at the structure, which DFT may not use (12 atoms): 9 s on 4 vCPUs (AMD EPYC).", "Our DFT code, r²SCAN+rVV10 single point, 2 runs (12 atoms): 21 s (48 k-points) and 46 s (36 k-points, spin-polarised) on 4 vCPUs (Intel Xeon).", "Our DFT code, r²SCAN+rVV10 single point (12 atoms, 144 k-points): 13 s on 16 vCPUs (Intel Xeon).", "Our DFT code, r²SCAN+rVV10 relaxation, 2 runs (12 atoms): 23 s (60 k-points, 9 steps) and 25 s (140 k-points, 2 steps) on 16 vCPUs (Intel Xeon).", "Our DFT code, r²SCAN+rVV10 single point with band energies, 2 runs (12 atoms, 84 k-points): 11 s (bands at 46 k-points) and 31 s (bands at 140 k-points) on 16 vCPUs (Intel Xeon).", "Our DFT code, r²SCAN+rVV10+SOC single point with band energies (12 atoms, 48 k-points, bands at 14 k-points): 29 s on 16 vCPUs (Intel Xeon).", "Together these used 40 vCPU-minutes."]}}